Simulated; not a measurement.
{"formula": "C11H8BrN3O", "space_group": "P-1", "property": "spin–orbit splittings at the band edges", "method": {"name": "r²SCAN with spin–orbit coupling", "program": "dft", "known_error": "In our tests on 11 semiconductors with no atom heavier than tellurium, r²SCAN's split-off energies were typically 5% under the measured ones (in Carrier and Wei, arXiv:cond-mat/0403409), while its gaps are usually too narrow, and its spin splittings have had only one test against measurement (Sakano et al., arXiv:1205.3005)."}, "notes": ["The bands, and so the gap, were made self-consistent with spin–orbit coupling, with no atom moved.", "The crystal has an inversion, which with time reversal keeps every level twofold, so no band's spins are split.", "Coordinates of k are in the reciprocal axes of the conventional cell.", "The remaining notes are on the crystal's structure and ground state.", "In a crystal of molecules, the gap in r²SCAN+rVV10 was typically 35 to 45% narrower than by G₀W₀ in our tests."], "structure": {"cell": {"a": 7.086, "b": 7.292, "c": 9.699, "alpha": 92.24, "beta": 95.92, "gamma": 89.86}, "sites": [["C", "2i", 0.0939, 0.0479, 0.3311], ["C", "2i", 0.1022, 0.026, 0.1883], ["C", "2i", 0.2069, 0.3377, 0.3248], ["C", "2i", 0.2147, 0.3154, 0.1825], ["C", "2i", 0.2677, 0.5171, 0.3956], ["C", "2i", 0.2836, 0.6323, 0.7733], ["C", "2i", 0.3028, 0.6608, 0.6331], ["C", "2i", 0.3186, 0.7705, 0.8747], ["C", "2i", 0.3626, 0.8347, 0.5986], ["C", "2i", 0.3741, 0.9428, 0.8375], ["C", "2i", 0.3969, 0.9735, 0.6999], ["H", "2i", 0.0437, 0.9374, 0.3897], ["H", "2i", 0.0581, 0.8984, 0.1332], ["H", "2i", 0.2171, 0.3976, 0.5708], ["H", "2i", 0.2646, 0.4266, 0.1248], ["H", "2i", 0.3012, 0.7435, 0.9818], ["H", "2i", 0.3789, 0.8582, 0.4915], ["H", "2i", 0.3964, 0.0521, 0.9162], ["H", "2i", 0.4414, 0.1076, 0.6714], ["O", "2i", 0.3181, 0.6452, 0.3298], ["N", "2i", 0.1455, 0.2041, 0.3997], ["N", "2i", 0.1615, 0.1597, 0.1134], ["N", "2i", 0.2605, 0.5183, 0.5354], ["Br", "2i", 0.2071, 0.3991, 0.8286]], "relaxed_in": "r²SCAN+rVV10", "starting_structure": "a measured one from the Crystallography Open Database"}, "values": {"r²SCAN_gap_without_the_coupling_eV": 2.63, "r²SCAN_gap_with_the_coupling_eV": 2.63, "valence_top_at": "Γ", "conduction_bottom_at": "near k = (0.25, 0.04, 0.33)", "valence_spin_splitting_meV": 0, "valence_spin_splitting_coefficient_α_eV_Å": 0, "conduction_spin_splitting_meV": 0, "conduction_spin_splitting_coefficient_α_eV_Å": 0}, "ground_state": {"method": "r²SCAN+rVV10", "program": "dft", "energy_above_hull_meV_per_atom": 291, "magnetic_order": "none"}, "notes_on_the_results": {"notes": ["Without the coupling, neither edge is a threefold level that lies clear of the other bands, so no split-off energy is given.", "The remaining notes are on the crystal's structure and ground state.", "Its volume ends 5% smaller than in the measured structure from which it began. The calculation leaves out thermal and zero-point expansion."]}, "run_times": {"this_property": ["r²SCAN single point, 2 runs (48 atoms): 10 s (24 k-points) and 28 s (80 k-points) on 16 vCPUs (Intel Xeon).", "r²SCAN single point with band energies, 2 runs (48 atoms, 24 k-points): 12 s (bands at 22 k-points) and 14 s (bands at 89 k-points) on 16 vCPUs.", "r²SCAN+SOC single point with band energies (48 atoms, 24 k-points, with a search for the band edges over many further k-points): 38 s on 16 vCPUs (Intel Xeon).", "Together these used 27 vCPU-minutes."]}}